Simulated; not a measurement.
{"material": "amorphous Ge₀.₆Mg₀.₄O₁.₆ on 4H-SiC", "family": "amorphous insulators on GaN and silicon carbide", "design": {"channel": "4H-SiC", "host": "Ge", "guest": "Mg", "share": 0.4, "nitrogen": 0}, "what": "one cell of amorphous Ge₀.₆Mg₀.₄O₁.₆", "formula": "Mg18Ge27O72", "method": "Quenched from the melt with the learned potential PET-MAD, which also gave the vibrations, and relaxed with its cell in r²SCAN (our DFT code). The gap with vibrations is from one snapshot, so its difference from the gap at rest is noisy. A gap is at Γ. It passes over one filled level for every 20 anions, and up to as many empty ones that are spread over fewer than ten atoms. The optical permittivity is from r²SCAN in VASP.", "check_against_measurements": {"summary": "Barriers for holes were compared with 18 photoemission values from three groups, mostly of simple oxides on GaN. A change of insulator within one group's values was 0.63 eV off, against 1.03 eV for predicting no change, but among the metal oxides alone it was hardly better than predicting no change. Barriers for electrons failed the same check (1.6 eV off, no better than no change), and oxynitrides, the interface's own dipole and the other properties are unchecked.", "properties": {"barrier for holes": {"bar": "missed, with an error in a change of 0.63 eV, where 0.5 was allowed and predicting no change gives 1.03", "least_change_taken_as_resolved": "0.65 eV"}}, "failed": {"barrier for electrons": "an error in a change of 1.63 eV, against a bar of 0.50 and 1.60 for predicting no change"}}, "known_limit": "Against 12 measured cases on GaN and SiC, ten of this method's conduction edges were within about 0.8 eV, as often high as low. MgO's was about 3 eV too low, and that of an oxide of Al and Ti 1.5 eV too high. So a change in the barrier for electrons between insulators was no better than predicting none.", "caveats": ["By our own rule, a cell is partly crystallised if its cations' strongest Bragg peak is over half a perfect crystal's. Glassy ones have 0.15 to 0.4 of it, and some lie between.", "The hybrid's gaps of these glasses can miss those of real films by about 2 eV either way. Silica's is 9.9 eV against a measured 8.9 (Afanas'ev and Stesmans, 2000), and MgO's barriers on GaN are 2.3 eV for holes and 0.1 for electrons, against a measured 1.2 and 2.8 (Supardan and colleagues, 2019)."], "quench_ps": 15.0, "partly_crystallised": false, "density_g_cm3": 3.928, "optical_permittivity_zz": 2.837, "gap_ev": {"r2scan": 3.324, "hse06": 4.493, "dielectric_dependent_pbe0": 6.304, "dielectric_dependent_pbe0_with_vibrations": 5.847}, "cations": {"Ge": {"anions_around": 4.296, "median_bond_angstrom": 1.781}, "Mg": {"anions_around": 4.833, "median_bond_angstrom": 2.025}}, "largest_force_left_ev_angstrom": 0.029, "structure_from_learned_potential": {"lattice_angstrom": [[11.459, 0.0, 0.0], [0.0, 11.459, 0.0], [0.0, 0.0, 11.459]], "sites_fractional": [["O", 0.8478, 0.1647, 0.2269], ["Ge", 0.5056, 0.4401, 0.6726], ["O", 0.2454, 0.5351, 0.5025], ["O", 0.4911, 0.6573, 0.8355], ["Ge", 0.0989, 0.1262, 0.1187], ["O", 0.8029, 0.5883, 0.1959], ["Mg", 0.2996, 0.0236, 0.6446], ["Mg", 0.2901, 0.2966, 0.2458], ["Mg", 0.703, 0.1057, 0.8994], ["O", 0.161, 0.2871, 0.658], ["O", 0.8696, 0.3857, 0.78], ["Ge", 0.1711, 0.0371, 0.3644], ["O", 0.0542, 0.5117, 0.3477], ["Mg", 0.1834, 0.7808, 0.608], ["O", 0.2537, 0.5141, 0.9105], ["O", 0.7996, 0.1143, 0.4486], ["Ge", 0.9992, 0.6509, 0.0221], ["Ge", 0.2014, 0.6587, 0.8621], ["O", 0.6799, 0.017, 0.619], ["Mg", 0.4596, 0.2456, 0.8232], ["O", 0.6938, 0.807, 0.1743], ["O", 0.1611, 0.1548, 0.2601], ["O", 0.5108, 0.6016, 0.6232], ["O", 0.2692, 0.9388, 0.311], ["O", 0.0847, 0.7262, 0.484], ["Mg", 0.967, 0.8468, 0.4485], ["O", 0.5692, 0.289, 0.6902], ["O", 0.9221, 0.7712, 0.0869], ["Mg", 0.9419, 0.145, 0.3686], ["O", 0.0549, 0.0814, 0.8317], ["O", 0.0677, 0.7215, 0.9038], ["Mg", 0.9459, 0.2244, 0.8149], ["O", 0.4495, 0.0618, 0.0497], ["O", 0.8549, 0.641, 0.7395], ["O", 0.9256, 0.8614, 0.614], ["O", 0.4124, 0.184, 0.2798], ["O", 0.943, 0.0989, 0.6366], ["Ge", 0.7135, 0.3287, 0.7482], ["Mg", 0.4625, 0.2208, 0.452], ["O", 0.2881, 0.3088, 0.4289], ["O", 0.591, 0.0251, 0.2694], ["Mg", 0.3952, 0.6183, 0.2405], ["Ge", 0.1763, 0.2547, 0.5169], ["Ge", 0.434, 0.7028, 0.9646], ["O", 0.4658, 0.5859, 0.3945], ["Ge", 0.7671, 0.5395, 0.0552], ["Ge", 0.6684, 0.8215, 0.0209], ["Mg", 0.4231, 0.7395, 0.6904], ["O", 0.9204, 0.9017, 0.8215], ["O", 0.4463, 0.7873, 0.2754], ["O", 0.7357, 0.9483, 0.9779], ["O", 0.0402, 0.2794, 0.4415], ["Ge", 0.7897, 0.1282, 0.5999], ["O", 0.6128, 0.2213, 0.1371], ["O", 0.3308, 0.8152, 0.5209], ["Ge", 0.0085, 0.9783, 0.7108], ["Ge", 0.8403, 0.7988, 0.7269], ["O", 0.3128, 0.1245, 0.8043], ["O", 0.5138, 0.8312, 0.0022], ["O", 0.4635, 0.3932, 0.5254], ["O", 0.4376, 0.914, 0.7255], ["Ge", 0.9707, 0.4216, 0.4385], ["Ge", 0.3304, 0.8103, 0.3692], ["O", 0.0235, 0.2673, 0.1039], ["Ge", 0.5395, 0.0262, 0.6773], ["Ge", 0.1504, 0.6137, 0.4087], ["O", 0.7693, 0.3012, 0.5861], ["O", 0.8623, 0.7866, 0.3427], ["O", 0.2136, 0.1228, 0.02], ["O", 0.2928, 0.7563, 0.9496], ["Mg", 0.5979, 0.858, 0.315], ["O", 0.083, 0.5281, 0.7733], ["Mg", 0.7009, 0.1493, 0.3101], ["O", 0.0138, 0.0071, 0.1135], ["Ge", 0.582, 0.627, 0.4853], ["Ge", 0.8691, 0.2366, 0.0976], ["O", 0.7107, 0.6815, 0.9718], ["O", 0.6901, 0.5168, 0.4854], ["O", 0.446, 0.0967, 0.5777], ["O", 0.7786, 0.1782, 0.7548], ["O", 0.2136, 0.1033, 0.4986], ["Ge", 0.9419, 0.5134, 0.7229], ["O", 0.6217, 0.4918, 0.0457], ["Ge", 0.3641, 0.4642, 0.4299], ["Ge", 0.3528, 0.4514, 0.0167], ["O", 0.9555, 0.4924, 0.5701], ["Ge", 0.4993, 0.1111, 0.1788], ["O", 0.2579, 0.6911, 0.7261], ["Ge", 0.6171, 0.3381, 0.0359], ["O", 0.8437, 0.3765, 0.3695], ["O", 0.4135, 0.5876, 0.0717], ["O", 0.0292, 0.9968, 0.3898], ["O", 0.3444, 0.4561, 0.2787], ["Ge", 0.1823, 0.1602, 0.8742], ["O", 0.3843, 0.401, 0.756], ["O", 0.694, 0.7999, 0.7484], ["Mg", 0.9111, 0.9644, 0.9882], ["O", 0.4608, 0.3471, 0.9814], ["O", 0.5487, 0.0849, 0.8212], ["O", 0.2552, 0.3646, 0.0905], ["O", 0.8947, 0.5453, 0.9689], ["Mg", 0.1037, 0.4059, 0.0247], ["O", 0.7865, 0.3653, 0.0813], ["O", 0.2446, 0.6885, 0.3106], ["Ge", 0.7147, 0.3699, 0.456], ["O", 0.1485, 0.9353, 0.6687], ["O", 0.6242, 0.7653, 0.457], ["Ge", 0.8306, 0.7382, 0.2105], ["O", 0.8619, 0.1528, 0.9694], ["O", 0.0928, 0.562, 0.0938], ["O", 0.6487, 0.4757, 0.7469], ["Mg", 0.2106, 0.4117, 0.7615], ["O", 0.6178, 0.2769, 0.3901], ["Mg", 0.6618, 0.6393, 0.8022], ["Mg", 0.4334, 0.9832, 0.9053], ["O", 0.6591, 0.2802, 0.9004], ["O", 0.1167, 0.3002, 0.8778]]}, "structure_after_r2scan": {"lattice_angstrom": [[11.655, -0.006, 0.012], [-0.006, 11.1, 0.294], [0.012, 0.294, 11.609]], "sites_fractional": [["O", 0.8471, 0.1673, 0.2279], ["Ge", 0.5024, 0.4365, 0.6687], ["O", 0.2393, 0.5298, 0.501], ["O", 0.4975, 0.6542, 0.8336], ["Ge", 0.0989, 0.1233, 0.1223], ["O", 0.8112, 0.5756, 0.1896], ["Mg", 0.2979, 0.0256, 0.6548], ["Mg", 0.2873, 0.2957, 0.2493], ["Mg", 0.6977, 0.1001, 0.9022], ["O", 0.1691, 0.2823, 0.6598], ["O", 0.8638, 0.3805, 0.7801], ["Ge", 0.1644, 0.0385, 0.3705], ["O", 0.0477, 0.5229, 0.3499], ["Mg", 0.1847, 0.7809, 0.6072], ["O", 0.2574, 0.5214, 0.9099], ["O", 0.8031, 0.1147, 0.4537], ["Ge", 0.0086, 0.6532, 0.0208], ["Ge", 0.216, 0.6754, 0.8679], ["O", 0.6691, 0.0233, 0.615], ["Mg", 0.4575, 0.242, 0.8283], ["O", 0.6999, 0.7955, 0.1744], ["O", 0.1557, 0.1601, 0.2611], ["O", 0.5053, 0.6011, 0.6171], ["O", 0.2609, 0.9442, 0.3119], ["O", 0.0863, 0.7326, 0.4863], ["Mg", 0.9581, 0.8452, 0.4511], ["O", 0.5665, 0.2846, 0.6933], ["O", 0.928, 0.7711, 0.0846], ["Mg", 0.9394, 0.1557, 0.3699], ["O", 0.0557, 0.077, 0.8365], ["O", 0.0819, 0.7315, 0.9049], ["Mg", 0.9369, 0.2139, 0.8114], ["O", 0.4572, 0.0672, 0.0504], ["O", 0.8503, 0.6386, 0.7404], ["O", 0.9246, 0.8656, 0.6161], ["O", 0.4119, 0.1817, 0.2808], ["O", 0.9389, 0.1066, 0.6481], ["Ge", 0.7092, 0.326, 0.7482], ["Mg", 0.4615, 0.219, 0.45], ["O", 0.2864, 0.3057, 0.4287], ["O", 0.594, 0.026, 0.2678], ["Mg", 0.3882, 0.6257, 0.2354], ["Ge", 0.1756, 0.2546, 0.52], ["Ge", 0.4464, 0.7021, 0.96], ["O", 0.4556, 0.5943, 0.3937], ["Ge", 0.7792, 0.5327, 0.0495], ["Ge", 0.6777, 0.8155, 0.0219], ["Mg", 0.4248, 0.7389, 0.6856], ["O", 0.9187, 0.8971, 0.8232], ["O", 0.44, 0.7976, 0.2683], ["O", 0.7435, 0.9476, 0.9813], ["O", 0.0405, 0.2837, 0.4479], ["Ge", 0.7861, 0.1284, 0.6026], ["O", 0.6093, 0.2315, 0.143], ["O", 0.3308, 0.8121, 0.5178], ["Ge", 0.0093, 0.9773, 0.7143], ["Ge", 0.8375, 0.801, 0.7287], ["O", 0.3118, 0.1127, 0.8158], ["O", 0.5261, 0.8262, 0.0048], ["O", 0.4594, 0.3906, 0.5241], ["O", 0.4341, 0.9102, 0.7255], ["Ge", 0.9664, 0.4272, 0.4426], ["Ge", 0.3307, 0.814, 0.3681], ["O", 0.0231, 0.2669, 0.0964], ["Ge", 0.5347, 0.0278, 0.6817], ["Ge", 0.1471, 0.6197, 0.4101], ["O", 0.7633, 0.3011, 0.5875], ["O", 0.8748, 0.769, 0.3392], ["O", 0.2108, 0.1111, 0.0248], ["O", 0.3125, 0.7741, 0.9416], ["Mg", 0.5956, 0.8545, 0.3024], ["O", 0.077, 0.5258, 0.7672], ["Mg", 0.7029, 0.1481, 0.3129], ["O", 0.009, 0.005, 0.1203], ["Ge", 0.5738, 0.6288, 0.4798], ["Ge", 0.8723, 0.2319, 0.0927], ["O", 0.7288, 0.6827, 0.9653], ["O", 0.6827, 0.5196, 0.4743], ["O", 0.4392, 0.103, 0.5844], ["O", 0.7706, 0.1707, 0.7577], ["O", 0.2077, 0.0983, 0.5023], ["Ge", 0.9393, 0.5111, 0.7216], ["O", 0.6303, 0.4981, 0.033], ["Ge", 0.3589, 0.4641, 0.4285], ["Ge", 0.3519, 0.4511, 0.017], ["O", 0.9443, 0.497, 0.5692], ["Ge", 0.4996, 0.1154, 0.1799], ["O", 0.2629, 0.6923, 0.7276], ["Ge", 0.6139, 0.3414, 0.0296], ["O", 0.844, 0.3758, 0.3746], ["O", 0.4146, 0.5875, 0.0709], ["O", 0.0235, 0.0007, 0.3944], ["O", 0.3444, 0.4584, 0.2781], ["Ge", 0.1821, 0.1549, 0.879], ["O", 0.3829, 0.4002, 0.7546], ["O", 0.6932, 0.8044, 0.7473], ["Mg", 0.9165, 0.9606, 0.9902], ["O", 0.4608, 0.3512, 0.9793], ["O", 0.545, 0.0769, 0.8254], ["O", 0.2558, 0.3607, 0.0918], ["O", 0.9098, 0.544, 0.9691], ["Mg", 0.1084, 0.4071, 0.0172], ["O", 0.7887, 0.3631, 0.0703], ["O", 0.242, 0.6941, 0.311], ["Ge", 0.7126, 0.3695, 0.4539], ["O", 0.1471, 0.9326, 0.676], ["O", 0.6207, 0.7707, 0.4501], ["Ge", 0.8386, 0.7283, 0.209], ["O", 0.8613, 0.1499, 0.9686], ["O", 0.1044, 0.563, 0.0923], ["O", 0.6462, 0.476, 0.7395], ["Mg", 0.211, 0.4175, 0.7557], ["O", 0.618, 0.2745, 0.3914], ["Mg", 0.6657, 0.6363, 0.8033], ["Mg", 0.4237, 0.9807, 0.9144], ["O", 0.6539, 0.2769, 0.9009], ["O", 0.1306, 0.3025, 0.8782]]}, "run_times": ["r²SCAN and HSE06 on the channel's crystal in our DFT code (8 atoms): 8 s on 16 vCPUs (Intel Xeon).", "melt, quench and vibrations of the glass with PET-MAD, 6 runs (117 atoms): 1,031 to 1,097 s each on 4 vCPUs (Intel Xeon).", "r²SCAN relaxation of the glass in our DFT code, 6 runs (117 atoms): 153 to 381 s each on 16 vCPUs (AMD EPYC, Intel Xeon).", "levels of the glass in our DFT code, once with HSE06 and twice with dielectric-dependent PBE0, 6 runs (117 atoms): 289 to 491 s each on 16 vCPUs (AMD EPYC).", "melt and quench of the insulator on the channel with PET-MAD, 10 runs (292 atoms): 1,388 to 2,058 s each on 16 vCPUs (AMD EPYC).", "r²SCAN relaxation of the stack in our DFT code, 10 runs (388 atoms): 175 to 1,020 s each on 16 vCPUs (AMD EPYC, Intel Xeon)."]}